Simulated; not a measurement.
{"formula": "CuIn5Se8", "space_group": "F-43m", "property": "lattice thermal conductivity", "of": {"temperature_K": 300}, "method": {"name": "the phonons' Boltzmann equation with three-phonon, four-phonon and isotope scattering but none by electrons, and wave-like tunnelling between branches, on forces from r²SCAN+rVV10", "program": "The DFT code, phono3py 4.13 and FourPhonon 1.3, with our own scripts for the force constants", "known_error": "In our test of r²SCAN near 300 K on 44 crystals that are bonded in three dimensions, it lay typically 13% above single crystals' measured values and 50% above polycrystals', and one in ten was off by a factor of 2. None of those was a metal or a magnet, or held hydrogen."}, "notes": ["The crystal is taken as perfectly ordered, and any mixing of its elements on one kind of site, as in a solid solution, would usually lower the conductivity, and greatly if their masses differ widely.", "The conductivity is a mean over directions, for the perfect lattice as it is at 0 K, whether or not that survives to this temperature.", "The force constants were fitted to the forces in 56 randomly displaced supercells, without the long-range forces of Born charges, which need a gap.", "The strongest bonds set the cubic forces' share, which says little of a loosely held atom.", "The carriers' medians are weighted by the heat that each mode carries, and that of the free path needn't be the product of the other two. These medians follow whichever modes still carry the heat, so more scattering can raise them.", "Branches are counted from the lowest at each wavevector.", "The phonons' mesh has 729 wavevectors, and a listed mode's share of the heat is that of all its equivalent wavevectors together. The modes nearest Γ also stand for the longer waves that the mesh misses, so their shares, and those of the lowest frequencies, depend on the mesh.", "Tunnelling between branches is in the conductivity, and is left out of the shares of the heat and of the medians.", "An element's sites are numbered in the order in which the structure lists them.", "The heat capacity and the diffusivity too are the vibrations' alone.", "The supercells' electrons are smeared by 0.2 eV, which weakens any anomaly that comes from the Fermi surface.", "Wavevectors q are in the reciprocal axes of the conventional cell.", "The remaining notes are on the crystal's structure and ground state.", "r²SCAN+rVV10 puts Cu's and Ag's filled d levels too high, so such a compound's gap is typically 0.6 to 1.1 eV too narrow, and can close."], "structure": {"cell": {"a": 11.21}, "sites": [["Cu", "4a", 0, 0, 0], ["In", "4c", 0.25, 0.25, 0.25], ["In", "16e", 0.6317, 0.6317, 0.6317], ["Se", "16e", 0.3843, 0.3843, 0.3843], ["Se", "16e", 0.8737, 0.8737, 0.8737]], "relaxed_in": "r²SCAN+rVV10", "starting_structure": "a calculated one from the Alexandria database"}, "values": {"conductivity_W_per_m_K": 2.6, "isotopically_pure_conductivity_W_per_m_K": 2.6, "conductivity_in_100_nm_grains_W_per_m_K": 1.4, "frequency_below_which_heat_is_carried_in_100_nm_grains_cm-1": {"50%": 35, "90%": 94}, "percent_of_heat_by_the_lowest_three_branches_in_100_nm_grains": 63, "lattice_thermal_diffusivity_mm2_per_s": 1.6, "isochoric_heat_capacity_MJ_per_m3_K": 1.59, "heat_carriers": {"median_free_path_nm": 81, "median_speed_km_per_s": 2.2, "median_lifetime_ps": 36, "percent_of_heat_capacity_that_carries_half_the_heat": 0.35}, "frequency_below_which_heat_is_carried_cm-1": {"50%": 24, "90%": 68}, "percent_of_heat_by_frequency_cm-1": {"0 to 10": 10, "10 to 20": 16, "20 to 30": 37, "30 to 40": 15, "40 to 50": 9, "50 to 60": 2, "60 to 70": 2, "70 to 80": 2, "80 to 90": 1, "90 to 100": 1, "over 100": 4}, "percent_of_heat_by_branch": {"1": 25, "2": 33, "3": 21, "4": 1, "5": 1, "6": 6, "7 to 42": 12}, "modes_that_carry_the_most_heat": [{"branch": 3, "at": "q = (1/9, 1/9, 1/9)", "equivalent_wavevectors": 8, "frequency_cm-1": 25, "speed_km_per_s": 4.3, "lifetime_ps": 77, "percent_of_heat": 14.1}, {"branch": 1, "at": "q = (2/9, 0, 0)", "equivalent_wavevectors": 6, "frequency_cm-1": 15, "speed_km_per_s": 2.2, "lifetime_ps": 180, "percent_of_heat": 6.4}, {"branch": 2, "at": "q = (2/9, 0, 0)", "equivalent_wavevectors": 6, "frequency_cm-1": 15, "speed_km_per_s": 2.2, "lifetime_ps": 180, "percent_of_heat": 6.4}, {"branch": 1, "at": "q = (1/9, 1/9, 1/9)", "equivalent_wavevectors": 8, "frequency_cm-1": 10, "speed_km_per_s": 1.7, "lifetime_ps": 180, "percent_of_heat": 5.2}, {"branch": 2, "at": "q = (1/9, 1/9, 1/9)", "equivalent_wavevectors": 8, "frequency_cm-1": 10, "speed_km_per_s": 1.7, "lifetime_ps": 180, "percent_of_heat": 5.2}, {"branch": 2, "at": "q = (2/9, 2/9, 0)", "equivalent_wavevectors": 12, "frequency_cm-1": 22, "speed_km_per_s": 2.3, "lifetime_ps": 76, "percent_of_heat": 4.6}, {"branch": 2, "at": "q = (1/3, 1/9, 1/9)", "equivalent_wavevectors": 24, "frequency_cm-1": 23, "speed_km_per_s": 1.9, "lifetime_ps": 55, "percent_of_heat": 4.4}, {"branch": 2, "at": "q = (1/3, 1/3, 1/9)", "equivalent_wavevectors": 24, "frequency_cm-1": 30, "speed_km_per_s": 2.3, "lifetime_ps": 35, "percent_of_heat": 3.6}], "heat_capacity_weighted_anharmonic_linewidth_percent_of_frequency": 3.9, "cubic_forces_at_classical_thermal_displacements_percent_of_harmonic": 21, "four_phonon_percent_of_heat_carrying_phonons_scattering": 10, "tunnelling_percent_of_conductivity": 11}, "ground_state": {"method": "r²SCAN+rVV10", "program": "dft", "energy_above_hull_meV_per_atom": 0, "magnetic_order": "none"}, "notes_on_the_results": {"notes": ["In r²SCAN+rVV10 the crystal has no gap, or one of under 0.1 eV. Heat that electrons carry, which is most of a good metal's, is left out, and so is their scattering of phonons. In our test, InAs, InSb and black phosphorus, whose calculated gaps are under 0.1 eV, came within 13% of their measured conductivities. Cu, TiC and θ-TaN came within 15% of the lattice's part in published calculations that have that scattering, but W was 4 times as high. Al was about 2 to 3.5 times as high as published even without it. TiN, HfN, TaC and NbC, which were checked for their high values, were 4 to 9 times as high as published lattice parts.", "The conductivity would be 10% higher without four-phonon scattering, and unchanged in the relaxation-time approximation.", "Our own correction for the longest sound waves, which phono3py's mesh samples poorly, gives 17% of the conductivity.", "The grains' walls are taken to scatter every phonon. The conductivity in grains includes 0.24 W/(m K) of tunnelling, which was calculated again with the walls' scattering added to the modes' widths.", "Tunnelling isn't calculated again for the mean values without four-phonon scattering and with one isotope of each element, but is held at 0.29 W/(m K).", "By the fitted force constants, the lowest optical mode at Γ is 39 cm⁻¹, with 68% of its kinetic energy on In (68% on In2) and 32% on Se (23% on Se2); and the lowest mode of the waves that double the cell, at L, is 31 cm⁻¹, moving the atoms mostly across the wavevector, with 50% of its kinetic energy on In (47% on In2) and 44% on Se (26% on Se2 and 18% on Se1). Under 40 cm⁻¹ the fit can be off by tens of cm⁻¹, and can hide a weak instability. A mode can be low because its atoms are heavy, so these shares needn't show which atom is held most loosely.", "A separate calculation of its harmonic spectrum, by frozen waves, found no imaginary mode at its own wavevectors."]}, "run_times": {"this_property": ["Drawing of randomly displaced supercells: 2 s on 4 vCPUs (AMD EPYC).", "r²SCAN+rVV10 single point, 60 runs: from 26 s (56 atoms, 9 k-points) to 2.6 min (42 atoms, 50 k-points) on 16 vCPUs, summing to 68 min.", "phono3py and FourPhonon, phonon Boltzmann transport with three-phonon scattering and randomly sampled four-phonon processes, after a fit of force constants to given forces (14 atoms, 729 three-phonon q-points): 1.8 min on 16 vCPUs (AMD EPYC).", "Together these used 19 vCPU-hours."]}}